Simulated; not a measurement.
{"formula": "La2YScSe6", "space_group": "P2_1/c", "property": "effective masses", "method": {"name": "r²SCAN+rVV10 without spin–orbit coupling or phonons, as the bare bands' conductivity masses, averaged over each edge's carriers at 300 K", "program": "The DFT code and BoltzTraP2 26.3.1", "known_error": "In our tests against HSE06 with spin–orbit coupling, r²SCAN's mean masses were 8% off for the electrons of 12 semiconductors and 13% off for the holes of nine, which were mostly too light."}, "notes": ["A carrier's mass is the harmonic mean over directions.", "The distance to the next band is the least at one k-point, among the states within 0.1 eV of the edge.", "The remaining notes are on the crystal's structure and ground state.", "The gap in r²SCAN+rVV10 is typically 20 to 30% too narrow, by our tests."], "structure": {"cell": {"a": 6.877, "b": 7.649, "c": 12.235, "beta": 123.53}, "sites": [["La", "4e", 0.2924, 0.1023, 0.752], ["Y", "2a", 0, 0, 0], ["Sc", "2d", 0.5, 0, 0.5], ["Se", "4e", 0.1214, 0.041, 0.2575], ["Se", "4e", 0.2432, 0.6792, 0.0643], ["Se", "4e", 0.3993, 0.1901, 0.0654]], "relaxed_in": "r²SCAN+rVV10", "starting_structure": "a calculated one from the Alexandria database"}, "values": {"electron_mass_mₑ": 1.7, "electron_masses_by_direction_mₑ": {"along b": 1.0, "at 12° from the normal to the ab plane": 2.0, "at 12° from a": 3.4}, "electron_density_of_states_mass_mₑ": 1.8, "effective_density_of_conduction_states_at_300_K_per_cm3": 5.9e+19, "conduction_bottom_at": "Γ", "distance_to_the_next_conduction_band_eV": 0.0, "hole_mass_mₑ": 0.5, "hole_masses_by_direction_mₑ": {"at 7° from the normal to the ab plane": 0.24, "at 7° from a": 1.1, "along b": 1.1}, "hole_density_of_states_mass_mₑ": 0.62, "effective_density_of_valence_states_at_300_K_per_cm3": 1.2e+19, "valence_top_at": "Γ", "distance_to_the_next_valence_band_eV": 0.1}, "ground_state": {"method": "r²SCAN+rVV10", "program": "dft", "energy_above_hull_meV_per_atom": 15, "magnetic_order": "none"}, "run_times": {"this_property": ["r²SCAN+rVV10 single point with band energies, 6 runs (20 atoms, 24 k-points): from 14 s (bands at 33 k-points) to 80 s (bands at 320 k-points) on 16 vCPUs (AMD EPYC), summing to 5.3 min.", "BoltzTraP2, band interpolation and Boltzmann transport (20 atoms, 8 bands, 741 irreducible k-points): 15 s on 4 vCPUs (AMD EPYC).", "Together these used 85 vCPU-minutes."]}}